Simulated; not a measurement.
{"material": "amorphous SiO₂/largely crystalline HfO₂ with an oxide layer of 50% Na and 50% Zr", "family": "dipole layers between amorphous silica and largely crystalline hafnia", "design": {"dopant": "Zr", "codopant": "Na", "share": 50}, "added_cations_1e14_per_cm2": {"Na": 3.63, "Zr": 3.63}, "method": "Learned potentials made this structure. NEP89 quenched the two films, and PET-MAD relaxed them, and then, with every mass set to 25 u, melted the middle of the stack at 5000 K, held it at 3200 K for 4.5 ps, cooled it to 1400 K in 9 ps and then to 100 K, and relaxed it. r²SCAN at 500 eV (PAW, Γ point, dipole correction) then relaxed it for up to 12 steps, towards 0.12 eV/Å. Atoms tagged 0 stayed where the potentials put them, and those tagged 2 moved as one body. The undoped stacks' and crystalline oxides' values were calculated beforehand in the DFT code, with the same PAW files. A threshold shift is the vacuum step of a blank, which is the same stack with a layer of HfO₂, less this stack's.", "check_against_measurements": "This method missed its check: for six elements, differences between mean shifts were 0.32 V off, where 0.25 was allowed and predicting no change gives 0.44. That supports a large change's direction, and not its size. The other quantities are unchecked. No measured shift was compared for Na. No measured shift was compared for Zr.", "limits": "There is no silicon channel, gate metal or fixed charge, and the layer was put at the interface by hand. The potentials have no explicit long-range electrostatics. PET-MAD's energies favour large dipoles more than r²SCAN's do, so it probably exaggerates differences between layers. The slab's free faces can set its gap. The melt's height is fixed by an assumed volume for each oxide, which the added thickness mostly repeats.", "note": "This is one small glass. Its step scatters from glass to glass by 0.6 to 1.2 V, depending on the layer, so only the mean of many is a prediction. A state's shares are as the DFT code divides it among the atoms, and another division would give other shares.", "zero_of_the_shifts": "The blank only adds HfO₂ to HfO₂, which should shift nothing, yet its vacuum step lies 0.26 ± 0.05 V from that of the stack with no layer, for an unknown cause. So the zero of these shifts is unsure by about that much, and those from the blank were mostly more negative than the measured ones.", "threshold_shift_of_all_cells_V": {"mean": -0.966, "standard_error": 0.083, "cells": 127, "mean_from_the_stack_with_no_layer": -0.701}, "r2SCAN": {"vacuum_step_hafnia_less_silica_eV": 0.162, "slab_gap_eV": 3.745, "highest_filled_state_shares": {"O": 0.94, "Si": 0.0, "Hf": 0.04, "Zr": 0.01, "Na": 0.01}, "lowest_empty_state_shares": {"O": 0.65, "Si": 0.2, "Hf": 0.0, "Zr": 0.0, "Na": 0.15}, "threshold_shift_V": -1.806, "largest_force_left_eV_per_angstrom": 0.096, "dopants": {"Na": {"effective_coordination_number": 3.67, "oxygen_bond_angstrom": 2.397, "share_of_its_oxygens_on_Si": 0.5, "share_of_its_oxygens_on_Hf": 0.57}, "Zr": {"effective_coordination_number": 5.08, "oxygen_bond_angstrom": 2.07, "share_of_its_oxygens_on_Si": 0.11, "share_of_its_oxygens_on_Hf": 0.83}}, "Si_O_Si_bridges": 47, "oxygens_on_one_Si": 3, "O_O_bonds": 0}, "structure_from_the_learned_potentials": {"cell_angstrom": [10.5, 10.5, 28.0], "elements": "O Si Si O O Si Si O O Si O O Si O O O O O Si O O O O O O O O O Si O O Si O O O Si Si O O O Si O O O Si O O Si O O Si Si Si O Si O O O O Si O O Si Si Si O Si Si O O O O O O Hf O Hf Hf O O O O Hf Hf O Hf O O O O O O Hf Hf O O Hf Hf O O Hf O O Hf Hf O O O O Hf Hf O O Hf O O Hf O O O O O Hf O O Hf O Hf O Hf O O O O Hf O O O Hf O O O O Hf O O Zr O Zr Na O O Zr O Na O Na O O Zr O Na", "tags": "011101000001011010001111010101010000000011110111101000111001010111011001112211222121221112221211221122122221111211211122121212111222221211221121111111111111111111", "positions_angstrom": [[0.079, 10.281, 7.372], [7.542, 2.581, 11.326], [7.642, 5.461, 10.51], [0.819, 3.809, 9.527], [1.404, 2.57, 7.168], [6.667, 3.183, 8.803], [5.028, 10.358, 6.736], [2.867, 2.865, 5.058], [10.083, 4.404, 7.392], [9.795, 4.608, 5.78], [2.537, 8.238, 8.14], [7.699, 2.335, 9.718], [1.362, 2.436, 5.547], [9.044, 8.441, 11.448], [4.505, 0.335, 10.62], [9.0, 10.304, 5.213], [7.714, 6.999, 9.712], [5.268, 10.115, 8.315], [1.043, 3.939, 7.968], [8.203, 4.44, 5.429], [8.687, 9.153, 8.841], [6.098, 5.978, 11.181], [1.38, 4.614, 11.811], [0.715, 8.778, 10.0], [4.459, 1.349, 6.433], [0.127, 10.304, 12.052], [0.972, 0.906, 5.156], [4.709, 8.082, 9.998], [0.024, 10.211, 5.734], [3.628, 6.508, 11.855], [4.045, 9.175, 6.203], [4.732, 1.956, 10.727], [6.815, 3.069, 7.212], [0.403, 8.743, 5.213], [2.076, 5.134, 7.573], [9.358, 0.05, 8.424], [3.682, 5.298, 7.795], [0.218, 3.483, 5.02], [10.279, 6.094, 5.33], [7.656, 1.917, 5.093], [4.642, 6.533, 10.633], [10.258, 6.306, 16.836], [7.697, 5.112, 17.106], [3.382, 2.744, 11.151], [0.621, 7.326, 5.953], [4.155, 5.571, 9.334], [7.648, 3.925, 14.859], [5.269, 9.601, 9.878], [6.777, 9.469, 10.523], [2.228, 7.192, 5.743], [0.169, 8.75, 11.568], [4.264, 2.882, 5.904], [7.805, 0.562, 5.958], [8.265, 0.832, 7.503], [10.132, 1.125, 11.281], [5.216, 2.635, 9.31], [7.066, 4.73, 9.102], [6.435, 10.212, 5.954], [4.238, 3.925, 7.161], [0.485, 5.097, 10.512], [4.31, 6.599, 7.042], [9.402, 5.411, 10.609], [3.308, 7.849, 6.752], [2.021, 3.1, 12.02], [1.151, 7.695, 8.868], [9.899, 0.859, 9.7], [7.058, 3.302, 5.641], [8.05, 8.494, 10.175], [1.224, 6.357, 9.781], [5.545, 3.432, 5.024], [0.199, 7.421, 7.538], [8.697, 1.616, 11.969], [9.161, 4.033, 19.364], [4.599, 8.83, 17.114], [4.083, 3.81, 21.454], [0.201, 3.812, 22.929], [5.698, 8.721, 18.851], [4.946, 9.646, 15.177], [5.498, 5.565, 20.972], [2.968, 5.56, 21.166], [2.643, 0.308, 22.977], [1.44, 7.451, 19.079], [6.746, 2.059, 22.555], [10.438, 2.215, 18.659], [8.22, 5.56, 21.167], [6.747, 9.058, 22.555], [4.34, 8.126, 14.109], [9.946, 1.419, 16.953], [0.775, 2.177, 11.567], [7.892, 7.308, 22.979], [5.452, 3.813, 22.927], [5.496, 2.062, 20.969], [1.798, 4.396, 16.08], [1.498, 9.057, 22.556], [4.382, 0.309, 19.263], [6.141, 3.747, 18.706], [1.497, 5.558, 22.557], [4.084, 7.31, 21.456], [2.472, 2.537, 16.283], [9.529, 10.029, 14.992], [1.497, 2.059, 22.555], [0.201, 0.312, 22.928], [1.762, 7.938, 15.491], [9.334, 3.81, 21.455], [9.333, 7.311, 21.455], [0.201, 7.314, 22.931], [0.246, 2.063, 20.971], [1.779, 1.664, 18.808], [4.837, 1.846, 17.229], [8.398, 0.086, 16.723], [7.382, 5.278, 19.077], [2.97, 9.059, 21.167], [0.108, 4.066, 15.104], [9.072, 5.208, 15.493], [7.893, 0.308, 22.977], [2.686, 5.441, 14.598], [6.502, 3.526, 16.423], [3.258, 0.222, 15.673], [2.642, 7.306, 22.979], [2.969, 2.061, 21.166], [4.077, 7.551, 19.307], [8.219, 9.06, 21.167], [3.029, 0.804, 17.647], [2.643, 3.809, 22.98], [6.976, 10.308, 18.498], [9.333, 0.31, 21.454], [1.817, 9.582, 17.878], [3.843, 2.055, 14.791], [6.77, 7.118, 18.838], [4.082, 0.31, 21.454], [5.451, 0.314, 22.928], [0.248, 5.564, 20.972], [8.219, 2.061, 21.165], [5.45, 7.313, 22.93], [0.094, 9.015, 18.894], [0.248, 9.063, 20.971], [5.119, 0.757, 13.999], [9.128, 6.892, 14.499], [6.748, 5.558, 22.556], [5.498, 9.063, 20.972], [9.469, 7.188, 19.393], [9.661, 0.302, 19.365], [7.893, 3.808, 22.979], [6.021, 1.586, 18.772], [2.417, 2.687, 13.518], [6.885, 9.856, 15.603], [10.259, 8.212, 15.466], [7.397, 1.926, 17.172], [0.402, 5.757, 18.691], [5.996, 4.672, 13.291], [6.012, 2.169, 11.748], [9.432, 8.893, 17.27], [2.706, 7.105, 13.63], [2.419, 5.78, 17.458], [6.747, 6.575, 7.715], [4.978, 3.635, 15.149], [0.383, 1.625, 14.924], [0.974, 7.889, 12.637], [0.737, 3.929, 17.886], [2.844, 7.725, 17.621], [7.635, 4.154, 11.639], [7.765, 10.316, 13.459]]}, "structure_after_r2SCAN": {"cell_angstrom": [10.5, 10.5, 28.0], "elements": "O Si Si O O Si Si O O Si O O Si O O O O O Si O O O O O O O O O Si O O Si O O O Si Si O O O Si O O O Si O O Si O O Si Si Si O Si O O O O Si O O Si Si Si O Si Si O O O O O O Hf O Hf Hf O O O O Hf Hf O Hf O O O O O O Hf Hf O O Hf Hf O O Hf O O Hf Hf O O O O Hf Hf O O Hf O O Hf O O O O O Hf O O Hf O Hf O Hf O O O O Hf O O O Hf O O O O Hf O O Zr O Zr Na O O Zr O Na O Na O O Zr O Na", "tags": "011101000001011010001111010101010000000011110111101000111001010111011001112211222121221112221211221122122221111211211122121212111222221211221121111111111111111111", "positions_angstrom": [[0.079, 10.281, 7.372], [7.505, 2.603, 11.322], [7.603, 5.479, 10.486], [0.803, 3.832, 9.521], [1.404, 2.57, 7.168], [6.636, 3.196, 8.801], [5.028, 10.358, 6.736], [2.867, 2.865, 5.058], [10.083, 4.404, 7.392], [9.795, 4.608, 5.78], [2.537, 8.238, 8.14], [7.674, 2.358, 9.713], [1.362, 2.436, 5.547], [9.005, 8.512, 11.404], [4.446, 0.349, 10.596], [9.0, 10.304, 5.213], [7.683, 7.02, 9.695], [5.268, 10.115, 8.315], [1.043, 3.939, 7.968], [8.203, 4.44, 5.429], [8.653, 9.16, 8.809], [6.069, 6.004, 11.155], [1.331, 4.659, 11.792], [0.681, 8.822, 9.946], [4.459, 1.349, 6.433], [0.135, 10.337, 12.015], [0.972, 0.906, 5.156], [4.67, 8.096, 9.992], [0.024, 10.211, 5.734], [3.575, 6.47, 11.814], [4.045, 9.175, 6.203], [4.684, 1.969, 10.721], [6.815, 3.069, 7.212], [0.403, 8.743, 5.213], [2.076, 5.134, 7.573], [9.358, 0.05, 8.424], [3.682, 5.298, 7.795], [0.218, 3.483, 5.02], [10.279, 6.094, 5.33], [7.656, 1.917, 5.093], [4.606, 6.543, 10.622], [10.068, 6.367, 16.636], [7.512, 5.214, 16.912], [3.332, 2.765, 11.126], [0.621, 7.326, 5.953], [4.149, 5.572, 9.322], [7.503, 3.962, 14.685], [5.226, 9.613, 9.878], [6.738, 9.489, 10.511], [2.228, 7.192, 5.743], [0.128, 8.793, 11.511], [4.264, 2.882, 5.904], [7.805, 0.562, 5.958], [8.265, 0.832, 7.503], [10.097, 1.155, 11.273], [5.184, 2.638, 9.298], [7.024, 4.749, 9.077], [6.435, 10.212, 5.954], [4.238, 3.925, 7.161], [0.446, 5.128, 10.495], [4.31, 6.599, 7.042], [9.363, 5.431, 10.571], [3.308, 7.849, 6.752], [1.965, 3.144, 11.995], [1.143, 7.713, 8.86], [9.874, 0.873, 9.693], [7.058, 3.302, 5.641], [8.006, 8.518, 10.145], [1.197, 6.382, 9.77], [5.545, 3.432, 5.024], [0.199, 7.421, 7.538], [8.656, 1.624, 11.956], [8.874, 4.1, 19.166], [4.322, 8.859, 16.941], [3.756, 3.873, 21.253], [-0.126, 3.876, 22.728], [5.4, 8.793, 18.674], [4.733, 9.692, 15.046], [5.171, 5.628, 20.77], [2.642, 5.623, 20.965], [2.316, 0.372, 22.776], [1.142, 7.5, 18.907], [6.419, 2.122, 22.354], [10.13, 2.265, 18.466], [7.893, 5.623, 20.965], [6.42, 9.121, 22.354], [4.222, 8.164, 13.959], [9.705, 1.477, 16.736], [0.712, 2.234, 11.529], [7.565, 7.371, 22.777], [5.125, 3.876, 22.725], [5.168, 2.126, 20.768], [1.578, 4.43, 15.968], [1.171, 9.12, 22.355], [4.08, 0.38, 19.058], [5.909, 3.81, 18.478], [1.17, 5.622, 22.356], [3.757, 7.373, 21.254], [2.242, 2.578, 16.196], [9.328, 10.06, 14.826], [1.17, 2.122, 22.353], [-0.126, 0.376, 22.727], [1.581, 7.953, 15.337], [9.007, 3.873, 21.253], [9.006, 7.374, 21.254], [-0.126, 7.377, 22.73], [-0.08, 2.126, 20.77], [1.448, 1.655, 18.635], [4.594, 1.834, 16.967], [8.168, 0.13, 16.587], [7.117, 5.376, 18.869], [2.643, 9.122, 20.965], [-0.062, 4.141, 14.9], [8.899, 5.276, 15.293], [7.566, 0.371, 22.776], [2.587, 5.471, 14.547], [6.358, 3.607, 16.258], [3.015, 0.243, 15.51], [2.315, 7.37, 22.778], [2.642, 2.124, 20.964], [3.78, 7.617, 19.131], [7.892, 9.123, 20.965], [2.72, 0.822, 17.476], [2.316, 3.872, 22.779], [6.678, 10.37, 18.335], [9.006, 0.374, 21.252], [1.511, 9.606, 17.663], [3.723, 2.107, 14.783], [6.469, 7.197, 18.634], [3.755, 0.373, 21.252], [5.124, 0.377, 22.726], [-0.079, 5.627, 20.771], [7.892, 2.124, 20.964], [5.124, 7.376, 22.729], [-0.194, 9.058, 18.71], [-0.08, 9.126, 20.769], [4.918, 0.82, 13.88], [8.957, 6.956, 14.283], [6.421, 5.622, 22.355], [5.171, 9.126, 20.77], [9.153, 7.225, 19.184], [9.329, 0.349, 19.132], [7.566, 3.872, 22.778], [5.731, 1.648, 18.563], [2.312, 2.751, 13.492], [6.673, 9.9, 15.463], [10.061, 8.261, 15.302], [7.176, 1.971, 17.033], [0.119, 5.797, 18.532], [5.816, 4.768, 13.205], [5.977, 2.176, 11.72], [9.17, 8.911, 17.083], [2.59, 7.112, 13.571], [2.171, 5.792, 17.374], [6.712, 6.58, 7.708], [4.827, 3.736, 15.023], [0.209, 1.665, 14.755], [0.898, 7.868, 12.531], [0.449, 3.971, 17.708], [2.565, 7.75, 17.46], [7.598, 4.178, 11.61], [7.573, 10.242, 13.341]]}, "run_times": ["melt and quench of 2 cells with the learned potential PET-MAD, 64 runs (162 atoms): 2,088 to 6,656 s each on 4 vCPUs (AMD EPYC, Intel Xeon).", "r²SCAN relaxation, 127 runs (162 atoms): 109 to 982 s each on 16 vCPUs (AMD EPYC, Intel Xeon).", "HSE06 single point, 4 runs (162 atoms): 477 to 1,001 s each on 16 vCPUs (AMD EPYC, Intel Xeon)."]}